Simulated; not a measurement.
{"formula": "Ba5Sn3", "space_group": "I4/mcm", "property": "pair of antisites", "of": {"defect": "Ba and Sn on each other's sites", "charge": 0}, "method": {"name": "r²SCAN supercell, relaxed in a fixed cell", "program": "dft", "known_error": "It wasn't checked against measurement; in our tests larger cells changed it by up to 0.52 eV, and may change it by more where the two atoms aren't neighbours or leave their sites."}, "notes": ["An element's sites are numbered in the order in which the structure lists them.", "The values leave out spin–orbit coupling."], "values": {"energy_to_exchange_two_nearby_atoms_eV": null}, "structure": {"cell": {"a": 9.07, "c": 17.177}, "sites": [["Ba", "4c", 0, 0, 0], ["Ba", "16l", 0.1806, 0.6806, 0.1412], ["Sn", "4a", 0, 0, 0.25], ["Sn", "8h", 0.3857, 0.8857, 0]], "relaxed_in": "r²SCAN", "starting_structure": "a calculated one from the Materials Project"}, "ground_state": {"method": "r²SCAN", "program": "dft", "energy_above_hull_meV_per_atom": 16, "magnetic_order": "none"}, "notes_on_the_results": {"notes": ["Its energy isn't settled. A pair that lies 0.18 eV above the cheapest fails a check. One Ba lies 8.3 Å away, about as far as the supercell reaches, yet its bond to one Sn, which is 6.7 Å from the defect, goes from 4.29 to 3.91 Å. So the distortion may be that of the defect and its copies together, and a lone one's may differ. In a supercell of 48 atoms that repeats every 10.7 Å, the calculation gave 2.74 eV for the exchange of Ba1–Sn2 (3.65 Å). A lone swap's energy in this crystal may be very different, so nothing here counts as a value. A learned potential (PET-OMat) gave DFT its first guess. Ba2–Sn2 (3.66 Å) and Ba2–Sn1 (3.82 Å) don't count, since on relaxing one of the two atoms goes back to its own site."]}, "run_times": {"this_property": ["The learned potential PET-OMat, relaxations of a supercell with an antisite pair, 2 runs (48 atoms): 1.7 min (6 defect positions) and 2.1 min (5 defect positions) on 16 vCPUs (AMD EPYC).", "r²SCAN relaxation in a fixed cell, 5 runs (48 atoms, 9 k-points): from 44 s (7 steps) to 3.4 min (10 steps) on 16 vCPUs, summing to 11 min.", "r²SCAN relaxation in a fixed cell, 4 runs (48 atoms, 9 k-points): from 6 s (8 steps) to 8 s (14 steps) on one H100 GPU, summing to 26 s.", "r²SCAN relaxation in a fixed cell, 2 runs (48 atoms, 9 k-points): 5.6 min (10 steps) and 6.8 min (13 steps) on 4 vCPUs (Intel Xeon 6975P-C).", "r²SCAN single point, 2 runs (16 atoms): 17 s (3×3×3 k-mesh) and 1.9 min (225 k-points) on 4 vCPUs (Intel Xeon).", "r²SCAN single point (48 atoms, 75 k-points): 2.9 min on 16 vCPUs (AMD EPYC).", "r²SCAN single point, 2 runs (48 atoms, 75 k-points): 7 to 8 s each on one H100 GPU.", "Together these used 5.6 vCPU-hours and 41 s of an H100.", "Its runs, timed or not, include those on the perfect crystal."]}}